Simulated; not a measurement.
{"formula": "Th(SO4)2·9H2O", "space_group": "P2_1/m", "property": "orbital make-up of the electronic states", "method": {"name": "r²SCAN+rVV10, with Löwdin's projections of the states", "program": "our DFT code", "known_error": "In our tests on 61 crystals, our DFT code and VASP agreed within 0.05 eV on a centre and 1 point on a share nine times in ten, but another choice of orbitals often changes a share by 10 to 60% of itself, and typically moves a centre by 0.1 eV, or by 0.3 for an early metal's d and 0.7 for a metal's p."}, "notes": ["Our DFT code projects the states on free atoms' orbitals, made orthogonal by Löwdin's method, and our own script averages over energy, so counts and shares are approximate.", "A shell's centre is the mean energy of the middle 80% of its filled states, over all its element's atoms, and its marks are the means around their 10% and 90% points. Its count includes its share of the bonds, so a formally empty shell has one too.", "What a shell has below the lowest energy that is counted, as in the 2s bands of N, O and F, is left out, so its count can be short.", "Energies are from the valence-band top, and states are counted down to −12 eV. A shell may have gaps between its marks, so its centre is a mean and needn't be a level. Weight in a distant band can pull a mark far out, and the centre too.", "The shares of the highest filled and the lowest empty state are means over any states that are degenerate with them. Those within 0.3 eV can differ, since a flatter band nearby can outweigh that state.", "In reality the 5f states of Th are much changed by spin–orbit coupling and by correlation, which are left out, so their figures are only a rough guide.", "The rest of the states lies in shells that aren't named, such as most elements' outer s, or in no orbital, as between the atoms. Most metals' empty p shells aren't projected on, so their neighbours' counts and shares take in part of that weight.", "The d shell of Th is wide enough to take in part of the neighbours' states, so its weight in the filled states can be too high.", "The f shell of Th is empty in the free atom, so its count is mixed in from other states, and its weight in the filled states depends much on the projection.", "r²SCAN puts the empty f levels of Th too low, so their share of the lowest empty states can be too high.", "These states are calculated without spin–orbit coupling, which would split Th 5f and Th 6d.", "The remaining notes are on the crystal's structure and ground state.", "In a crystal of molecules, the gap in r²SCAN+rVV10 was typically 35 to 45% narrower than by G₀W₀ in our tests."], "structure": {"cell": {"a": 7.271, "b": 12.293, "c": 7.775, "beta": 100.03}, "sites": [["Th", "2e", 0.2385, 0.25, 0.2135], ["H", "4f", 0.0309, 0.6056, 0.6057], ["H", "4f", -0.001, 0.1198, 0.9051], ["H", "4f", 0.2058, 0.6231, 0.3547], ["H", "4f", 0.169, 0.0576, 0.4596], ["H", "4f", 0.1869, 0.6853, 0.8795], ["H", "4f", 0.1841, 0.0506, 0.9694], ["H", "4f", 0.3031, 0.5986, 0.1996], ["H", "4f", 0.4361, 0.1862, 0.5835], ["H", "4f", 0.4438, 0.1861, 0.9156], ["S", "4f", 0.3843, 0.5309, 0.7433], ["O", "2e", 0.4406, 0.25, 0.5089], ["O", "2e", 0.4516, 0.25, 0.9918], ["O", "2e", 0.891, 0.25, 0.1522], ["O", "4f", 0.1027, 0.1204, 0.4003], ["O", "4f", 0.1164, 0.1161, -0.0053], ["O", "4f", 0.1862, 0.6241, 0.2285], ["O", "4f", 0.2518, 0.5578, 0.5813], ["O", "4f", 0.3011, 0.5593, 0.8975], ["O", "4f", 0.44, 0.0935, 0.2538], ["O", "4f", 0.4291, 0.0863, 0.745]], "relaxed_in": "r²SCAN+rVV10", "starting_structure": "a measured one from the Crystallography Open Database"}, "values": {"filled_shells": {"Th 6d": {"electrons_per_atom": 1.3, "centre_eV": -4.02, "lower_mark_eV": -7.1, "upper_mark_eV": -1.6}, "Th 5f": {"electrons_per_atom": 0.5, "centre_eV": -2.74, "lower_mark_eV": -6.0, "upper_mark_eV": -0.5}, "H 1s": {"electrons_per_atom": 0.4, "centre_eV": -6.53, "lower_mark_eV": -7.7, "upper_mark_eV": -3.9}, "S 3p": {"electrons_per_atom": 1.2, "centre_eV": -5.73, "lower_mark_eV": -7.0, "upper_mark_eV": -3.4}, "O 2p": {"electrons_per_atom": 4.9, "centre_eV": -2.94, "lower_mark_eV": -6.9, "upper_mark_eV": -0.3}}, "shares_within_0.3_eV_of_the_valence_band_top_percent": {"O 2p": 98, "the rest": 1}, "shares_within_0.3_eV_of_the_conduction_band_bottom_percent": {"Th 5f": 91, "Th 6d": 4, "O 2p": 2, "H 1s": 1, "the rest": 1}, "shares_of_the_highest_filled_state_percent": {"O 2p": 99, "the rest": 1}, "shares_of_the_lowest_empty_state_percent": {"Th 5f": 96, "O 2p": 1, "H 1s": 1, "S 3p": 1, "Th 6d": 1, "the rest": 1}}, "ground_state": {"method": "r²SCAN+rVV10", "program": "our DFT code", "energy_above_hull_meV_per_atom": 0, "magnetic_order": "none"}, "run_times": {"this_property": ["Our DFT code, r²SCAN+rVV10 single point with density of states (76 atoms, 48 k-points, 320-point k-mesh for the density of states): 2.0 min on 16 vCPUs (AMD EPYC)."]}}